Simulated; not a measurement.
{"formula": "La6In5Al", "space_group": "Immm", "property": "plasma frequency and Fermi velocity", "method": {"name": "r²SCAN", "program": "The DFT code and BoltzTraP2 26.3.1", "known_error": "In our tests on 28 metals, its plasma frequencies missed the measured ones by 13% in the median and were mostly too high, most of all in the magnets Fe and FeSn, at 1.7 and 2.6 times the measured."}, "notes": ["BoltzTraP2 interpolated the bands from 1734 irreducible k-points. The sums over the Fermi surface are at 300 K, without spin–orbit coupling. The plasma frequency is Drude's, unscreened. All electrons are taken to have one mean free path λ, which isn't calculated. Correlations that make electrons heavier are left out."], "structure": {"cell": {"a": 5.572, "b": 7.856, "c": 16.704}, "sites": [["La", "4g", 0, 0.257, 0], ["La", "8l", 0, 0.2463, 0.3363], ["In", "2b", 0, 0.5, 0.5], ["In", "4i", 0, 0, 0.1662], ["In", "4j", 0.5, 0, 0.3295], ["Al", "2c", 0.5, 0.5, 0]], "relaxed_in": "r²SCAN", "starting_structure": "a calculated one from the Alexandria database"}, "values": {"plasma_frequency_eV": 2.83, "rms_fermi_velocity_1e5_m_per_s": 4.84, "resistivity_times_mean_free_path_1e-16_ohm_m2": 35.6, "lowest_plasma_frequency_eV": 2.71, "highest_plasma_frequency_eV": 2.97, "resistivity_times_mean_free_path_along_best_axis_1e-16_ohm_m2": 34.5, "resistivity_times_mean_free_path_along_worst_axis_1e-16_ohm_m2": 36.6}, "ground_state": {"method": "r²SCAN", "program": "dft", "energy_above_hull_meV_per_atom": 35, "magnetic_order": "none"}, "notes_on_the_results": {"notes": ["The plasma frequency is 2.97 eV along b, 2.81 along a and 2.71 along c, with a root mean square of 2.83. On their own k-mesh, these sums have 0.40 states per eV and atom at the Fermi level.", "The resistivity times λ is 34.5 × 10⁻¹⁶ Ω m² along a, 35.8 along b and 36.6 along c, with a harmonic mean of 35.6."]}, "run_times": {"this_property": ["r²SCAN single point with band energies, 9 runs (12 atoms, 135 k-points): from 14 s (bands at 42 k-points) to 75 s (bands at 1,734 k-points) on 16 vCPUs (AMD EPYC), summing to 5.3 min.", "BoltzTraP2, band interpolation and Boltzmann transport, 5 runs (12 atoms, 9 bands): from 3 s (42 irreducible k-points) to 17 s (1,734 irreducible k-points) on 4 vCPUs (Intel Xeon), summing to 33 s.", "Together these used 88 vCPU-minutes."]}}